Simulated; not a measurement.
{"formula": "Cd3ZnSe4", "space_group": "P-43m", "property": "point defect", "of": {"defect": "Al on Zn's site"}, "method": {"name": "r²SCAN+rVV10 supercell at one k-point, searched from several starting structures in PBEsol, corrected for its size, and set against HSE06's band edges", "program": "VASP 6.6.1, with our DFT code for the band edges and the permittivity, and pydefect 0.10.1 for the correction", "known_error": "Twenty donors' levels were 0.15 eV from measured ones on average, but the seven deeper than 0.1 eV were 0.4 off and the worst 1.4; formation energies were 0.5 eV off for Schottky and Frenkel pairs, nearly all in halides, and a like calculation of neutral oxygen vacancies was 0.8 eV off."}, "notes": ["Charges from +1 to −1 were calculated, in a supercell of 48 atoms whose images lie 10.4 Å apart. There, at one mean-value k-point, away from Γ, VASP relaxed nine defect structures with PBEsol, and then, with r²SCAN+rVV10, the best at each charge that the defect held. A relaxation stops, often at its first step in the second functional, once it is predicted to gain under 4 meV more in the first or 8 meV in the second, and that gain is counted. One that runs out of steps may have up to 50 meV left. The size correction (after Kumagai and Oba) uses a static permittivity of 9.8.", "Only the nearest neighbours are listed, so longer bonds may be left out.", "The remaining notes are on the crystal's structure and ground state.", "The gap in r²SCAN+rVV10 is typically 20 to 30% too narrow, by our tests."], "caution": "Some of these results are doubtful; see the notes after them.", "structure": {"cell": {"a": 5.984}, "sites": [["Cd", "3c", 0, 0.5, 0.5], ["Zn", "1a", 0, 0, 0], ["Se", "4e", 0.2376, 0.2376, 0.2376]], "relaxed_in": "r²SCAN+rVV10", "starting_structure": "a calculated one from the Materials Project"}, "values": {"host_band_gap_eV": 1.7, "stable_charges": [1, 0], "transition_levels": [{"charges": "+1/0", "above_valence_band_eV": 1.68, "below_conduction_band_eV": 0.02, "kind": "shallow donor"}], "formation_energy_with_fermi_level_at_valence_band_top_eV": {"+1": -1.45, "0": 0.23}, "formation_energy_with_fermi_level_in_mid_gap_eV": -0.6, "growth_for_these_energies": {"favours_the_defect": "most", "chemical_potentials_from_elements_at_0_K_eV": {"Al": -0.44, "Zn": -0.2}, "in_equilibrium_with": ["the phases into which the crystal would decompose, in its place", "elemental Cd", "solid CdSe from the Materials Project", "solid CdAl₂Se₄ from the Materials Project"]}}, "ground_state": {"method": "r²SCAN+rVV10", "program": "our DFT code", "energy_above_hull_meV_per_atom": 9, "magnetic_order": "none"}, "notes_on_the_results": {"notes": ["Aligned by the mean electrostatic potential, HSE06's valence-band top lies 0.28 eV below r²SCAN+rVV10's, and its conduction-band bottom 0.25 eV above r²SCAN+rVV10's, whose gap is 1.16 eV with the supercell's settings. Unless it is said below, a deep level stays put while those edges move, so its depth changes by that edge's shift.", "The level (+1/0) is shallow: no deeper state of its electron was found by a search that began in PBEsol, and a hydrogen-like model with a calculated band mass of 0.12 free-electron masses binds it by roughly 0.016 eV.", "At a charge of +1, it has 4 Se at 2.41 Å, where Zn had 4 Se at 2.46 Å.", "These energies put the crystal 9 meV per atom above its competing phases of other formulas, which is within the functional's error, so it is taken as level with them, which narrows the chemical potentials' range or fixes them.", "With the Fermi level at the valence-band top, the formation energy is 4.16 eV at a charge of −1. By these runs that charge is never stable, and in a larger cell the defect may not keep it.", "With the Fermi level less than 1.45 eV above the valence-band top its energy is below zero, so it would form until it had pushed the Fermi level back."]}, "run_times": {"this_property": ["Our DFT code, r²SCAN single point, 2 runs (8 atoms): 8 s (54 k-points) and 8 s (256 k-points) on 4 vCPUs (AMD EPYC).", "Our DFT code, r²SCAN single point with band energies, 3 runs (8 atoms): from 5 s (5×5×5 k-mesh, bands at 4 k-points) to 9 s (54 k-points, bands at 19 k-points) on 4 vCPUs (AMD EPYC), summing to 21 s.", "Our DFT code, HSE06 single point (8 atoms, 5×5×5 k-mesh): 32 s on 16 vCPUs (AMD EPYC).", "Our DFT code, r²SCAN DFPT Γ-point phonons, permittivity and Born charges with their ground state (8 atoms, 108 k-points, 500-point k-mesh for the density and further k-points of its own for the field's response): 44 s on 16 vCPUs (AMD EPYC).", "pydefect, finite-size charge corrections, 8 runs: 2 to 3 s each on 4 vCPUs (AMD EPYC), summing to 18 s.", "Its runs, timed or not, include those on the perfect crystal, and any on an element, but not those behind its hull of competing phases."]}}